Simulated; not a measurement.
{"formula": "Sn5(BF4)F9", "space_group": "P2_1/c", "property": "point defect", "of": {"defect": "Cl on F's site", "site": ["F", "4e", 0.3038, 0.5249, 0.3711]}, "method": {"name": "r²SCAN+rVV10 supercell at one k-point, searched from several starting structures in PBEsol, corrected for its size, and set against HSE06's band edges", "program": "VASP 6.6.1, with our DFT code for the band edges and the permittivity, and pydefect 0.10.1 for the correction"}, "notes": ["An electron that might trap itself beside it wasn't sought. Only the nearest neighbours are listed, so longer bonds may be left out.", "The remaining notes are on the crystal's structure and ground state.", "The gap of a halide in r²SCAN+rVV10 is typically 25 to 35% too narrow, by our tests."], "caution": "Some of these results are doubtful; see the notes after them.", "values": {"stable_charges": null, "transition_levels": null, "formation_energy_with_fermi_level_at_valence_band_top_eV": null, "formation_energy_with_fermi_level_in_mid_gap_eV": null}, "structure": {"cell": {"a": 13.453, "b": 7.546, "c": 13.801, "beta": 119.36}, "sites": [["Sn", "4e", 0.0517, 0.109, 0.3423], ["Sn", "4e", 0.1251, 0.5961, 0.5054], ["Sn", "4e", 0.2348, 0.084, 0.6811], ["Sn", "4e", 0.2982, 0.6096, 0.8183], ["Sn", "4e", 0.3791, 0.16, 0.9984], ["B", "4e", 0.4237, 0.6989, 0.1328], ["F", "4e", 0.0132, 0.1396, 0.9541], ["F", "4e", 0.078, 0.0908, 0.6834], ["F", "4e", 0.1179, 0.0162, 0.5026], ["F", "4e", 0.1452, 0.6229, 0.8242], ["F", "4e", 0.1934, 0.0307, 0.1639], ["F", "4e", 0.2017, 0.6952, 0.176], ["F", "4e", 0.2266, 0.1545, 0.0014], ["F", "4e", 0.2713, 0.1677, 0.3666], ["F", "4e", 0.3038, 0.5249, 0.3711], ["F", "4e", 0.3645, 0.6373, 0.6088], ["F", "4e", 0.3555, 0.5749, 0.0509], ["F", "4e", 0.445, 0.6388, 0.2362], ["F", "4e", 0.4741, 0.2244, 0.3688]], "relaxed_in": "r²SCAN+rVV10", "starting_structure": "a calculated one from the Materials Project"}, "ground_state": {"method": "r²SCAN+rVV10", "program": "our DFT code", "energy_above_hull_meV_per_atom": 0, "magnetic_order": "none"}, "notes_on_the_results": {"notes": ["Charges from +2 to −2 were calculated, in a supercell of 152 atoms whose images lie 13.8 Å apart. There, at one mean-value k-point, away from Γ, VASP relaxed 19 defect structures with PBEsol, and then, with r²SCAN+rVV10, the best at each charge that the defect held. A relaxation stops, often at its first step in the second functional, once it is predicted to gain under 4 meV more in the first or 8 meV in the second, and that gain is counted. One that runs out of steps may have up to 50 meV left. The size correction (after Kumagai and Oba) uses a static permittivity of 10.8 to 17.4 by axis. Of three sites it is on the one that is lowest at a charge of 0, by 0.33 and 0.42 eV in PBEsol. Its other charges were started only there, and on another site its levels may differ. Of the 13 sites that F has, only three were calculated.", "The band edges are HSE06's, by our DFT code, 4.9 eV apart. Aligned by the mean electrostatic potential, HSE06's valence-band top lies 0.38 eV below r²SCAN+rVV10's, and its conduction-band bottom 0.36 eV above r²SCAN+rVV10's, whose gap is 4.19 eV with the supercell's settings. These values leave out spin–orbit coupling, which narrows the ground state's gap by 0.03 eV. Unless it is said below, a deep level stays put while those edges move, so its depth changes by that edge's shift.", "The defect's levels aren't settled, since at a charge of +2 and −2 the whole cell rearranged. Started from the same rearrangement, the perfect supercell gains nothing that matters in PBEsol, so the rearrangement is the defect's own, and reaches too far for this cell.", "The study goes on without counting those runs of the defect, so none of the numbers below is settled. That leaves no calculated state at a charge of −2, though one there may be stable. It may lie far lower, so any formation energy below may be far too high, and any charge beyond those that were calculated is a guess. As the Fermi level rises through the gap, the defect's charge goes from +2 to +1, then 0, then −1. (+2/+1) isn't settled: it comes out 0.75 eV above the valence-band top and 4.17 eV below the conduction-band bottom, but would move towards the trapped hole's level by as much as that one is too deep. The crossing (+2/0) doesn't depend on that, and lies 1.06 eV above the valence-band top. (+1/0) lies 1.37 eV above the valence-band top and 3.56 eV below the conduction-band bottom: its hole traps itself on a single Sn (one with 4 F neighbours). That comes from the closed shell's own orbital, counted from the band edge, which avoids the self-interaction that spreads such a carrier. This level moves with that edge, so HSE06's shift is no part of its depth. This study doesn't try the perfect crystal, which may trap a hole as deeply by itself. (0/−1) lies 4.09 eV above the valence-band top and 0.83 eV below the conduction-band bottom.", "At a charge of 0, it has 3 Sn at 2.52 to 2.97 Å and 2 F at 3.04 Å, where F had 3 Sn at 2.08 to 2.84 Å and 2 F at 2.68 to 2.82 Å, and lies 0.5 Å off the site. At a charge of −1, with one unpaired electron and 72% of the atoms' spin on two Sn, it has 3 Sn at 2.51 to 3.02 Å and 2 F at 3.04 Å, where F had 3 Sn at 2.08 to 2.84 Å and 2 F at 2.68 to 2.82 Å, and lies 0.5 Å off the site. At a charge of +2, it has 1 Sn at 2.34 Å, where F had 2 Sn at 2.08 to 2.45 Å (of which 2 Sn are now 2.99 to 3.49 Å away), and lies 0.8 Å off the site, and 3 F atoms have moved 1.3 to 1.6 Å off their sites. At a charge of +1 the defect has the trapped hole. 58% of its orbital is on one Sn, with 27% in all on four F nearby. The Sn's 4 bonds to F, of 2.16 to 2.38 Å, shorten by between 0.12 and 0.21 Å. The Sn moves 0.32 Å relative to those neighbours.", "Formation energy, not settled: 0.39 eV with the Fermi level in mid-gap (−1.73 eV at the valence-band top and −0.44 eV at the conduction-band bottom), under the conditions of growth that favour the defect most, with chemical potentials, counted from the elements at 0 K, of −2.00 eV for Cl and −3.67 eV for F, in equilibrium with solid SnF₂ from our own calculations and solid Sn₂ClF₃ from the Materials Project. Where the energy is below zero, the defect would form until it had moved the Fermi level.", "At a charge of +1 the defect can capture an electron from the conduction-band bottom, which frees 3.56 eV. Its luminescence isn't settled, since its levels aren't, so these numbers are only for information. The atoms then move, by 6.9 amu^½ Å in mass-weighted distance, and give 1.61 eV to phonons, so the emission peaks at 1.95 eV. Of that relaxation, 0.37 eV is the correction for the cell's size, mostly for the ions' polarisation beyond it. The motion and its forces are only those within the cell. By the forces that set off that motion, the phonons' mean energy is 48 meV, and so the Huang–Rhys factor is 34. That makes the band 0.65 eV wide at half its height in the cold, and 0.76 eV at 300 K. The two states' parabolas cross 0.59 eV up, which is the classical barrier to capture without light. Any error in HSE06's gap passes into these energies.", "At a charge of +2 and −2 at least one starting structure didn't settle, or rearranged the whole cell, and is left out.", "These further numbers aren't settled. States at a charge of +2 and −2 aren't counted, since the whole cell rearranged. If they are counted, then by r²SCAN+rVV10's own states, at +2, +1, 0, −1 and −2, without the trapped one, (+2/0) lies 1.14 eV above the valence-band top, and (0/−2) lies 0.93 eV below the conduction-band bottom.", "The remaining notes are on the crystal's structure and ground state.", "The crystal's relaxation moved far from the starting structure."], "on_the_method": {"known_error": "This sort of defect wasn't checked systematically, but donors' levels deeper than 0.1 eV were 0.4 eV from measured ones on average, and anion vacancies' 0.6 eV; formation energies were 0.5 eV off for Schottky and Frenkel pairs, nearly all in halides, and a like calculation of neutral oxygen vacancies was 0.8 eV off."}}, "run_times": {"this_property": ["Our DFT code, r²SCAN single point, 2 runs (76 atoms): 9 s (9 k-points) and 35 s (45 k-points) on 16 vCPUs (AMD EPYC).", "Our DFT code, r²SCAN single point with band energies, 4 runs (76 atoms): from 26 s (24 k-points, bands at 4 k-points) to 70 s (9 k-points, bands at 52 k-points) on 16 vCPUs (AMD EPYC), summing to 3.1 min.", "Our DFT code, HSE06 single point with band energies (76 atoms, 9 k-points, bands at 3 k-points): 11 min on 32 vCPUs (AMD EPYC).", "Our DFT code, r²SCAN DFPT Γ-point phonons, permittivity and Born charges with their ground state (76 atoms, 9 k-points, further k-points of its own for the field's response): 6.0 min on 16 vCPUs (AMD EPYC).", "pydefect, finite-size charge corrections, 29 runs: 2 to 6 s each on 4 vCPUs, summing to 85 s.", "Its runs, timed or not, include those on the perfect crystal, and any on an element, but not those behind its hull of competing phases."]}}